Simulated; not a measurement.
{"material": "amorphous In₀.₇Lu₀.₃O₀.₉₁N₀.₃₉ on GaN", "family": "amorphous insulators on GaN and silicon carbide", "design": {"channel": "GaN", "host": "In", "guest": "Lu", "share": 0.3, "nitrogen": 0.3}, "what": "one cell of amorphous In₀.₇Lu₀.₃O₀.₉₁N₀.₃₉", "formula": "In35Lu15N20O45", "method": "Quenched from the melt with the learned potential PET-MAD, which also gave the vibrations, and relaxed with its cell in r²SCAN (our DFT code). The gap with vibrations is from one snapshot, so its difference from the gap at rest is noisy. A gap is at Γ. It passes over one filled level for every 20 anions, and up to as many empty ones that are spread over fewer than ten atoms. The optical permittivity is from r²SCAN in VASP.", "check_against_measurements": {"summary": "Barriers for holes were compared with 18 photoemission values from three groups, mostly of simple oxides on GaN. A change of insulator within one group's values was 0.63 eV off, against 1.03 eV for predicting no change, but among the metal oxides alone it was hardly better than predicting no change. Barriers for electrons failed the same check (1.6 eV off, no better than no change), and oxynitrides, the interface's own dipole and the other properties are unchecked.", "properties": {"barrier for holes": {"bar": "missed, with an error in a change of 0.63 eV, where 0.5 was allowed and predicting no change gives 1.03", "least_change_taken_as_resolved": "0.65 eV"}}, "failed": {"barrier for electrons": "an error in a change of 1.63 eV, against a bar of 0.50 and 1.60 for predicting no change"}}, "known_limit": "Against 12 measured cases on GaN and SiC, ten of this method's conduction edges were within about 0.8 eV, as often high as low. MgO's was about 3 eV too low, and that of an oxide of Al and Ti 1.5 eV too high. So a change in the barrier for electrons between insulators was no better than predicting none.", "caveats": ["By our own rule, a cell is partly crystallised if its cations' strongest Bragg peak is over half a perfect crystal's. Glassy ones have 0.15 to 0.4 of it, and some lie between.", "The hybrid's gaps of these glasses can miss those of real films by about 2 eV either way. Silica's is 9.9 eV against a measured 8.9 (Afanas'ev and Stesmans, 2000), and MgO's barriers on GaN are 2.3 eV for holes and 0.1 for electrons, against a measured 1.2 and 2.8 (Supardan and colleagues, 2019)."], "quench_ps": 13.8, "partly_crystallised": false, "density_g_cm3": 7.332, "optical_permittivity_zz": 5.319, "gap_ev": {"r2scan": 1.0, "hse06": 1.834, "dielectric_dependent_pbe0": 2.065, "dielectric_dependent_pbe0_with_vibrations": 2.056}, "cations": {"In": {"anions_around": 4.543, "median_bond_angstrom": 2.153}, "Lu": {"anions_around": 5.867, "median_bond_angstrom": 2.25}}, "largest_force_left_ev_angstrom": 0.052, "structure_from_learned_potential": {"lattice_angstrom": [[11.997, 0.0, 0.0], [0.0, 11.997, 0.0], [0.0, 0.0, 11.997]], "sites_fractional": [["N", 0.994, 0.7686, 0.5814], ["In", 0.3322, 0.2124, 0.2868], ["N", 0.4703, 0.1591, 0.8738], ["N", 0.8949, 0.9512, 0.1342], ["In", 0.5386, 0.9923, 0.8727], ["O", 0.8937, 0.1552, 0.9462], ["Lu", 0.9715, 0.7224, 0.3971], ["Lu", 0.3271, 0.5059, 0.7664], ["In", 0.2825, 0.8792, 0.0917], ["Lu", 0.1325, 0.3577, 0.6417], ["O", 0.7605, 0.2393, 0.6338], ["In", 0.6195, 0.5518, 0.5556], ["O", 0.3462, 0.7366, 0.4362], ["In", 0.9163, 0.4499, 0.4608], ["O", 0.1788, 0.7286, 0.099], ["Lu", 0.2911, 0.2032, 0.8245], ["In", 0.5349, 0.1707, 0.0454], ["In", 0.8209, 0.7899, 0.1773], ["N", 0.7609, 0.4278, 0.1297], ["Lu", 0.2292, 0.7196, 0.3056], ["N", 0.9962, 0.0523, 0.3997], ["N", 0.8008, 0.5034, 0.5983], ["Lu", 0.0266, 0.835, 0.048], ["O", 0.2214, 0.0444, 0.7536], ["O", 0.9064, 0.5697, 0.3371], ["In", 0.5885, 0.0795, 0.3769], ["O", 0.0397, 0.4237, 0.1319], ["N", 0.417, 0.9312, 0.6009], ["In", 0.9756, 0.5737, 0.8524], ["N", 0.932, 0.4045, 0.8841], ["O", 0.6495, 0.0538, 0.7417], ["In", 0.8599, 0.9933, 0.3094], ["N", 0.0732, 0.3637, 0.454], ["O", 0.9318, 0.6809, 0.1022], ["O", 0.4316, 0.7941, 0.0901], ["O", 0.6224, 0.4745, 0.4045], ["O", 0.4108, 0.0947, 0.3963], ["In", 0.398, 0.3435, 0.552], ["Lu", 0.3156, 0.8909, 0.7529], ["N", 0.5985, 0.0018, 0.0403], ["Lu", 0.3849, 0.9097, 0.4154], ["In", 0.7956, 0.0708, 0.6326], ["In", 0.8076, 0.3254, 0.981], ["N", 0.9442, 0.005, 0.6846], ["In", 0.1378, 0.9842, 0.3034], ["In", 0.8598, 0.3601, 0.7241], ["Lu", 0.7661, 0.2567, 0.2329], ["O", 0.8337, 0.3093, 0.3959], ["O", 0.6768, 0.0166, 0.5147], ["O", 0.0573, 0.5257, 0.6939], ["N", 0.3441, 0.5909, 0.929], ["In", 0.6575, 0.7665, 0.3745], ["O", 0.2567, 0.5535, 0.2563], ["O", 0.2464, 0.3833, 0.0531], ["In", 0.1325, 0.6548, 0.6063], ["In", 0.593, 0.2265, 0.7478], ["O", 0.1352, 0.9695, 0.1177], ["O", 0.7052, 0.2069, 0.0633], ["O", 0.1727, 0.1573, 0.2648], ["O", 0.1163, 0.545, 0.9463], ["In", 0.8405, 0.6821, 0.6262], ["In", 0.9047, 0.5183, 0.1695], ["O", 0.7951, 0.8769, 0.924], ["In", 0.4639, 0.7158, 0.9358], ["In", 0.779, 0.0314, 0.0212], ["N", 0.5177, 0.8313, 0.8041], ["N", 0.2886, 0.2367, 0.6374], ["N", 0.659, 0.7247, 0.1944], ["O", 0.2171, 0.3686, 0.8069], ["Lu", 0.0266, 0.1056, 0.0702], ["O", 0.1322, 0.6258, 0.4341], ["Lu", 0.6003, 0.8994, 0.6324], ["O", 0.4859, 0.5767, 0.6865], ["In", 0.5686, 0.8727, 0.1528], ["In", 0.0992, 0.3635, 0.9521], ["N", 0.8238, 0.8232, 0.3584], ["Lu", 0.9238, 0.8589, 0.7986], ["Lu", 0.5927, 0.483, 0.8035], ["O", 0.7575, 0.8282, 0.6916], ["O", 0.4516, 0.402, 0.8545], ["In", 0.0295, 0.9499, 0.5428], ["O", 0.0466, 0.7485, 0.8756], ["In", 0.6948, 0.7562, 0.8522], ["In", 0.6837, 0.3212, 0.4917], ["O", 0.9349, 0.1986, 0.1999], ["In", 0.4199, 0.7149, 0.5901], ["N", 0.3589, 0.3602, 0.3806], ["In", 0.2119, 0.4645, 0.4013], ["O", 0.0133, 0.9671, 0.9197], ["O", 0.2721, 0.7163, 0.6996], ["N", 0.5602, 0.3566, 0.6215], ["O", 0.0769, 0.8154, 0.3012], ["In", 0.2059, 0.6955, 0.9164], ["O", 0.0026, 0.2556, 0.7013], ["O", 0.2031, 0.9651, 0.4828], ["In", 0.1711, 0.5341, 0.1133], ["O", 0.2719, 0.483, 0.5862], ["O", 0.2924, 0.8949, 0.2655], ["O", 0.1353, 0.1881, 0.9406], ["N", 0.6175, 0.6157, 0.9308], ["Lu", 0.0282, 0.1111, 0.8094], ["O", 0.4427, 0.2635, 0.1567], ["N", 0.5943, 0.7285, 0.5336], ["In", 0.6537, 0.5701, 0.1018], ["O", 0.5455, 0.9075, 0.3268], ["O", 0.5044, 0.4982, 0.1532], ["In", 0.3017, 0.0771, 0.5793], ["O", 0.7206, 0.0832, 0.2677], ["O", 0.2853, 0.8566, 0.9199], ["O", 0.8456, 0.6702, 0.8008], ["In", 0.5072, 0.4019, 0.2936], ["O", 0.6059, 0.2559, 0.3452], ["Lu", 0.4018, 0.4386, 0.0235], ["In", 0.0238, 0.2255, 0.3523], ["O", 0.7015, 0.345, 0.8341]]}, "structure_after_r2scan": {"lattice_angstrom": [[12.101, 0.211, 0.123], [0.211, 11.866, 0.253], [0.123, 0.253, 12.064]], "sites_fractional": [["N", 0.9881, 0.773, 0.5829], ["In", 0.3315, 0.2185, 0.2887], ["N", 0.464, 0.1654, 0.8834], ["N", 0.8929, 0.9521, 0.1301], ["In", 0.5354, 0.9972, 0.8745], ["O", 0.8883, 0.1548, 0.9354], ["Lu", 0.9706, 0.7291, 0.4001], ["Lu", 0.3383, 0.5122, 0.7594], ["In", 0.2784, 0.8859, 0.0832], ["Lu", 0.1439, 0.3591, 0.6411], ["O", 0.7859, 0.245, 0.6182], ["In", 0.6241, 0.5424, 0.5555], ["O", 0.3571, 0.7304, 0.4158], ["In", 0.9177, 0.451, 0.4629], ["O", 0.1791, 0.74, 0.1098], ["Lu", 0.2919, 0.187, 0.82], ["In", 0.5366, 0.1698, 0.0513], ["In", 0.8176, 0.793, 0.181], ["N", 0.77, 0.4342, 0.1216], ["Lu", 0.2263, 0.72, 0.2948], ["N", 0.9926, 0.0638, 0.3911], ["N", 0.8048, 0.5092, 0.6019], ["Lu", 0.0263, 0.8355, 0.055], ["O", 0.222, 0.0302, 0.7501], ["O", 0.8952, 0.5828, 0.347], ["In", 0.588, 0.0797, 0.3719], ["O", 0.0297, 0.4075, 0.2276], ["N", 0.4118, 0.9137, 0.5888], ["In", 0.9753, 0.5743, 0.8604], ["N", 0.9373, 0.4032, 0.8788], ["O", 0.6409, 0.0679, 0.7437], ["In", 0.8634, 0.9996, 0.3028], ["N", 0.0754, 0.3633, 0.4665], ["O", 0.9321, 0.682, 0.112], ["O", 0.4306, 0.8011, 0.0867], ["O", 0.621, 0.4786, 0.4005], ["O", 0.4115, 0.0953, 0.3945], ["In", 0.4044, 0.336, 0.5495], ["Lu", 0.3189, 0.8723, 0.7512], ["N", 0.5994, 0.0015, 0.0385], ["Lu", 0.3817, 0.9091, 0.4015], ["In", 0.7861, 0.0708, 0.6384], ["In", 0.8109, 0.3267, 0.9762], ["N", 0.9407, 0.0058, 0.6829], ["In", 0.1356, 0.9946, 0.2984], ["In", 0.8655, 0.3577, 0.7211], ["Lu", 0.7644, 0.2617, 0.2266], ["O", 0.8373, 0.3216, 0.3814], ["O", 0.667, 0.0292, 0.5193], ["O", 0.0833, 0.5295, 0.7147], ["N", 0.3402, 0.581, 0.9281], ["In", 0.6601, 0.7646, 0.3756], ["O", 0.2514, 0.5477, 0.2531], ["O", 0.2417, 0.3561, 0.0479], ["In", 0.131, 0.6624, 0.6093], ["In", 0.581, 0.244, 0.7605], ["O", 0.1322, 0.9786, 0.1127], ["O", 0.7008, 0.2155, 0.0598], ["O", 0.175, 0.1695, 0.2671], ["O", 0.0909, 0.5282, 0.9932], ["In", 0.8324, 0.6898, 0.6275], ["In", 0.901, 0.5203, 0.1859], ["O", 0.7903, 0.8819, 0.9205], ["In", 0.4504, 0.7155, 0.9377], ["In", 0.776, 0.0335, 0.0174], ["N", 0.511, 0.8403, 0.8069], ["N", 0.2959, 0.2261, 0.6356], ["N", 0.6604, 0.7211, 0.199], ["O", 0.2393, 0.3639, 0.8049], ["Lu", 0.0153, 0.1062, 0.0588], ["O", 0.1356, 0.631, 0.4375], ["Lu", 0.5921, 0.9016, 0.6288], ["O", 0.4947, 0.5801, 0.6878], ["In", 0.5655, 0.869, 0.152], ["In", 0.1087, 0.3585, 0.9242], ["N", 0.8203, 0.8302, 0.3577], ["Lu", 0.9232, 0.8555, 0.8011], ["Lu", 0.6064, 0.5002, 0.8095], ["O", 0.7515, 0.8379, 0.6924], ["O", 0.4735, 0.4075, 0.8576], ["In", 0.0236, 0.9585, 0.5364], ["O", 0.0453, 0.7357, 0.8844], ["In", 0.6895, 0.7668, 0.8539], ["In", 0.6893, 0.3141, 0.4852], ["O", 0.9298, 0.1988, 0.1866], ["In", 0.4235, 0.7137, 0.5723], ["N", 0.3603, 0.362, 0.3809], ["In", 0.2121, 0.467, 0.4101], ["O", 0.0114, 0.9589, 0.9158], ["O", 0.2797, 0.7055, 0.6877], ["N", 0.5648, 0.3537, 0.6132], ["O", 0.075, 0.8241, 0.3013], ["In", 0.1953, 0.6718, 0.9503], ["O", 0.0185, 0.2602, 0.7101], ["O", 0.199, 0.9684, 0.4778], ["In", 0.1606, 0.4716, 0.1436], ["O", 0.2847, 0.4785, 0.5845], ["O", 0.2888, 0.9021, 0.2569], ["O", 0.134, 0.1798, 0.929], ["N", 0.6128, 0.6271, 0.9345], ["Lu", 0.0366, 0.0995, 0.7989], ["O", 0.4399, 0.2647, 0.1548], ["N", 0.6035, 0.7251, 0.5368], ["In", 0.652, 0.5728, 0.1017], ["O", 0.5462, 0.9089, 0.3231], ["O", 0.5053, 0.49, 0.1412], ["In", 0.2995, 0.0679, 0.5734], ["O", 0.7186, 0.0861, 0.2612], ["O", 0.2823, 0.8338, 0.9189], ["O", 0.8422, 0.6718, 0.8028], ["In", 0.506, 0.4105, 0.2956], ["O", 0.6078, 0.2598, 0.3431], ["Lu", 0.4005, 0.4218, 0.0206], ["In", 0.0213, 0.2459, 0.3362], ["O", 0.7092, 0.3479, 0.8276]]}, "run_times": ["r²SCAN and HSE06 on the channel's crystal in our DFT code (4 atoms): 11 s on 16 vCPUs (Intel Xeon).", "melt, quench and vibrations of the glass with PET-MAD, 6 runs (115 atoms): 1,849 to 3,394 s each on 4 vCPUs (AMD EPYC).", "r²SCAN relaxation of the glass in our DFT code, 6 runs (115 atoms): 380 to 664 s each on 16 vCPUs (AMD EPYC, Intel Xeon).", "levels of the glass in our DFT code, once with HSE06 and twice with dielectric-dependent PBE0, 6 runs (115 atoms): 629 to 1,023 s each on 16 vCPUs (AMD EPYC, Intel Xeon).", "melt and quench of the insulator on the channel with PET-MAD, 10 runs (298 atoms): 727 to 1,583 s each on 16 vCPUs (AMD EPYC, Intel Xeon).", "r²SCAN relaxation of the stack in our DFT code, 10 runs (388 atoms): 654 to 1,577 s each on 16 vCPUs (AMD EPYC, Intel Xeon)."]}